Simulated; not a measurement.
{"series": "added Br, on bare InP(110)", "what_changes": "the coverage", "about": "These values are gathered from the members' own records, and the series may have further members that aren't given here. A pair of members is compared in the methods that have both. The methods disagree on it if two put it in opposite orders, each by more than any stated margin, and it's otherwise too close to tell if one is within that margin. Signs are counted likewise. A percentage is null where the mean size is within the margin. Agreement between methods doesn't show that they're right.", "quantities": [{"quantity": "the mean energy of 1/2 Br₂(g) → Br(surface), in eV", "methods_and_checks": ["r²SCAN+rVV10, on the lowest structures that a search on learned potentials and DFT's relaxations found. A mean or a change counts from the starting surface. RPBE, rev-vdW-DF2 and HSE06 are single points on the r²SCAN+rVV10 structures and lattice, and of those only rev-vdW-DF2 has dispersion. The cell keeps the untreated lattice, so a modified layer can be strained. Energies have no zero-point, thermal or spin–orbit terms, and none is a barrier. Against measurements, r²SCAN+rVV10 overbound atoms on metals by a mean 12% of their bonds (28% for halogens), where RPBE erred by 5%, and its shifts of levels were off by 38%. Both missed our marks. No binding energy was checked on a semiconductor."], "members": [{"member": "1.4 per nm², or 1/3 for each (1×1) cell of the unreconstructed face", "note": "Back bonds broken in the cell: 4. Added atoms that lie beneath a neighbour: 0. Atoms other than H, N, O, S and halogens that lie over 1.2 Å from the starting places that they best match: 1 In (up to 3.4 Å; 1 lifted by over 1.5 Å, and at most 1.7) and 1 P (up to 3.1 Å). New bonds among the surface's own atoms: 1 In–In, 2 P–P and 1 In–P.", "r²SCAN+rVV10": -1.55, "RPBE": -1.19, "rev-vdW-DF2": -1.46, "HSE06": -1.32}, {"member": "2.7 per nm², or 2/3 for each (1×1) cell of the unreconstructed face", "note": "Back bonds broken in the cell: 4. Added atoms that lie beneath a neighbour: 0. Atoms other than H, N, O, S and halogens that lie over 1.2 Å from the starting places that they best match: 1 In (up to 3.5 Å; 1 lifted by over 1.5 Å, and at most 1.7) and 1 P (up to 3.2 Å). New bonds among the surface's own atoms: 2 P–P and 1 In–P.", "r²SCAN+rVV10": -1.82, "RPBE": -1.33, "rev-vdW-DF2": -1.65, "HSE06": -1.56}, {"member": "4.1 per nm², or 1 for each (1×1) cell of the unreconstructed face", "note": "Back bonds broken in the cell: 10. Added atoms that lie beneath a neighbour: 0. Atoms other than H, N, O, S and halogens that lie over 1.2 Å from the starting places that they best match: 3 In (up to 3.8 Å) and 3 P (up to 6.1 Å). New bonds among the surface's own atoms: 2 In–In, 2 In–P and 5 P–P.", "r²SCAN+rVV10": -1.85, "RPBE": -1.33, "rev-vdW-DF2": -1.69, "HSE06": -1.57}, {"member": "5.4 per nm², or 4/3 for each (1×1) cell of the unreconstructed face", "note": "Back bonds broken in the cell: 10. Added atoms that lie beneath a neighbour: 0. Atoms other than H, N, O, S and halogens that lie over 1.2 Å from the starting places that they best match: 3 In (up to 3.9 Å; 1 lifted by over 1.5 Å, and at most 2.2) and 3 P (up to 6.2 Å). New bonds among the surface's own atoms: 3 In–P, 5 P–P and 1 In–In.", "r²SCAN+rVV10": -1.81, "RPBE": -1.3, "rev-vdW-DF2": -1.63, "HSE06": -1.55}, {"member": "8.2 per nm², or 2 for each (1×1) cell of the unreconstructed face", "note": "Back bonds broken in the cell: 14. Added atoms that lie beneath a neighbour: 2. Atoms other than H, N, O, S and halogens that lie over 1.2 Å from the starting places that they best match: 4 In (up to 6.1 Å; 2 lifted by over 1.5 Å, and at most 4.5) and 4 P (up to 6.9 Å; 1 lifted by over 1.5 Å, and at most 2.7). With so many moved, another matching of the atoms could give far fewer broken and new bonds. New bonds among the surface's own atoms: 6 P–P and 3 In–P.", "r²SCAN+rVV10": -1.62, "RPBE": -1.16, "rev-vdW-DF2": -1.45, "HSE06": -1.38}, {"member": "10.9 per nm², or 8/3 for each (1×1) cell of the unreconstructed face", "note": "Back bonds broken in the cell: 15. Added atoms that lie beneath a neighbour: 6. Atoms other than H, N, O, S and halogens that lie over 1.2 Å from the starting places that they best match: 3 In (up to 7.1 Å; 3 lifted by over 1.5 Å, and at most 6.2) and 4 P (up to 6.2 Å; 1 lifted by over 1.5 Å, and at most 2.1). New bonds among the surface's own atoms: 7 P–P.", "r²SCAN+rVV10": -1.51, "RPBE": -1.08, "rev-vdW-DF2": -1.35, "HSE06": -1.28}, {"member": "12.2 per nm², or 3 for each (1×1) cell of the unreconstructed face", "note": "Back bonds broken in the cell: 16. Added atoms that lie beneath a neighbour: 4. Atoms other than H, N, O, S and halogens that lie over 1.2 Å from the starting places that they best match: 3 In (up to 6.2 Å; 3 lifted by over 1.5 Å, and at most 4.5) and 4 P (up to 6.9 Å; 1 lifted by over 1.5 Å, and at most 3.1). New bonds among the surface's own atoms: 7 P–P.", "r²SCAN+rVV10": -1.45, "RPBE": -1.0, "rev-vdW-DF2": -1.3, "HSE06": -1.2}, {"member": "16.3 per nm², or 4 for each (1×1) cell of the unreconstructed face", "note": "Back bonds broken in the cell: 25. Added atoms that lie beneath a neighbour: 11. Atoms other than H, N, O, S and halogens that lie over 1.2 Å from the starting places that they best match: 6 In (up to 5.7 Å; 6 lifted by over 1.5 Å, and at most 5.2) and 9 P (up to 7.6 Å; 3 lifted by over 1.5 Å, and at most 7.1). With so many moved, another matching of the atoms could give far fewer broken and new bonds. New bonds among the surface's own atoms: 8 P–P and 6 In–P.", "r²SCAN+rVV10": -1.36, "RPBE": -0.91, "rev-vdW-DF2": -1.22, "HSE06": -1.11}], "agreement": {"margin": 0.03, "all methods": {"on_each_member's_sign": {"agree": 8, "disagree": 0}, "on_each_pair's_order": {"agree": 24, "disagree": 0, "too_close_to_tell": 4}}, "RPBE against r²SCAN+rVV10": {"on_each_member's_sign": {"agree": 8, "disagree": 0}, "on_each_pair's_order": {"agree": 24, "disagree": 0, "too_close_to_tell": 4}, "mean_difference": 0.459, "mean_absolute_difference_as_percent_of_the_mean_size": 28.3, "mean_absolute_difference_in_changes_between_members_as_percent_of_their_mean_size": 26.4}, "rev-vdW-DF2 against r²SCAN+rVV10": {"on_each_member's_sign": {"agree": 8, "disagree": 0}, "on_each_pair's_order": {"agree": 25, "disagree": 0, "too_close_to_tell": 3}, "mean_difference": 0.153, "mean_absolute_difference_as_percent_of_the_mean_size": 9.4, "mean_absolute_difference_in_changes_between_members_as_percent_of_their_mean_size": 13.4}, "HSE06 against r²SCAN+rVV10": {"on_each_member's_sign": {"agree": 8, "disagree": 0}, "on_each_pair's_order": {"agree": 25, "disagree": 0, "too_close_to_tell": 3}, "mean_difference": 0.25, "mean_absolute_difference_as_percent_of_the_mean_size": 15.4, "mean_absolute_difference_in_changes_between_members_as_percent_of_their_mean_size": 9.0}}}, {"quantity": "the rise of the vacuum level over the slab's inside, in eV", "methods_and_checks": ["r²SCAN+rVV10, on the lowest structures that a search on learned potentials and DFT's relaxations found. A mean or a change counts from the starting surface. RPBE, rev-vdW-DF2 and HSE06 are single points on the r²SCAN+rVV10 structures and lattice, and of those only rev-vdW-DF2 has dispersion. The cell keeps the untreated lattice, so a modified layer can be strained. Energies have no zero-point, thermal or spin–orbit terms, and none is a barrier. Against measurements, r²SCAN+rVV10 overbound atoms on metals by a mean 12% of their bonds (28% for halogens), where RPBE erred by 5%, and its shifts of levels were off by 38%. Both missed our marks. No binding energy was checked on a semiconductor. A rebuilt layer's shift of levels depends on the structure that its search ended in, which all the methods share. In 76 such layers a second search moved it by a mean 22% (0.24 eV) in r²SCAN+rVV10, and by up to 2 eV, with a change of sign. It moved 78 plain overlayers' shifts by a mean 4%, and seven of those by 0.05 to 0.5 eV."], "members": [{"member": "1.4 per nm², or 1/3 for each (1×1) cell of the unreconstructed face", "r²SCAN+rVV10": 0.5, "RPBE": 0.5, "rev-vdW-DF2": 0.49, "HSE06": 0.53}, {"member": "2.7 per nm², or 2/3 for each (1×1) cell of the unreconstructed face", "r²SCAN+rVV10": 0.89, "RPBE": 0.88, "rev-vdW-DF2": 0.85}, {"member": "4.1 per nm², or 1 for each (1×1) cell of the unreconstructed face", "r²SCAN+rVV10": 0.79, "RPBE": 0.79, "rev-vdW-DF2": 0.78, "HSE06": 0.85}, {"member": "5.4 per nm², or 4/3 for each (1×1) cell of the unreconstructed face", "r²SCAN+rVV10": 1.39, "RPBE": 1.36, "rev-vdW-DF2": 1.32, "HSE06": 1.48}, {"member": "8.2 per nm², or 2 for each (1×1) cell of the unreconstructed face", "r²SCAN+rVV10": 1.74, "RPBE": 1.7, "rev-vdW-DF2": 1.64, "HSE06": 1.84}, {"member": "10.9 per nm², or 8/3 for each (1×1) cell of the unreconstructed face", "r²SCAN+rVV10": 0.95, "RPBE": 0.97, "rev-vdW-DF2": 0.93, "HSE06": 1.02}, {"member": "12.2 per nm², or 3 for each (1×1) cell of the unreconstructed face", "RPBE": 0.95, "rev-vdW-DF2": 0.91, "HSE06": 1.0}, {"member": "16.3 per nm², or 4 for each (1×1) cell of the unreconstructed face", "r²SCAN+rVV10": 1.53, "RPBE": 1.49, "rev-vdW-DF2": 1.44, "HSE06": 1.65}]}, {"quantity": "the energy to take off InBr(g), in eV", "methods_and_checks": ["r²SCAN+rVV10. Each value is one local removal from the lowest structure that a search found, with ligands from within 5 Å. What stays behind was only relaxed, so a value is an upper bound, and can jump by several eV between members with the atom that was within reach and how well its hole heals. All the methods share those structures, so their agreement doesn't make such a jump a trend in etching. None has been checked against a measurement. RPBE, rev-vdW-DF2 and HSE06 are single points on the r²SCAN+rVV10 structures and lattice, and of those only rev-vdW-DF2 has dispersion. The cell keeps the untreated lattice, so a modified layer can be strained. Energies have no zero-point, thermal or spin–orbit terms, and none is a barrier."], "members": [{"member": "1.4 per nm², or 1/3 for each (1×1) cell of the unreconstructed face", "note": "Bonds cut: 2 In–P and 1 In–Br. It had 1 of its 1 ligand already. For this product no atom was tried with its neighbours' ligands, which could cost less.", "r²SCAN+rVV10": 2.83, "RPBE": 1.73, "rev-vdW-DF2": 2.26, "HSE06": 2.46}, {"member": "2.7 per nm², or 2/3 for each (1×1) cell of the unreconstructed face", "note": "Bonds cut: 2 In–P and 1 In–Br. It had 1 of its 1 ligand already. For this product no atom was tried with its neighbours' ligands, which could cost less.", "r²SCAN+rVV10": 2.67, "RPBE": 1.43, "rev-vdW-DF2": 2.07, "HSE06": 2.27}, {"member": "4.1 per nm², or 1 for each (1×1) cell of the unreconstructed face", "note": "Bonds cut: 3 In–P. It had 1 of its 1 ligand already. For this product no atom was tried with its neighbours' ligands, which could cost less.", "r²SCAN+rVV10": 3.01, "RPBE": 1.51, "rev-vdW-DF2": 2.32, "HSE06": 2.48}, {"member": "5.4 per nm², or 4/3 for each (1×1) cell of the unreconstructed face", "note": "Bonds cut: 1 In–In, 1 In–P and 1 In–Br. It had 1 of its 1 ligand already. For this product no atom was tried with its neighbours' ligands, which could cost less.", "r²SCAN+rVV10": 1.95, "RPBE": 0.76, "rev-vdW-DF2": 1.42, "HSE06": 1.48}], "agreement": {"margin": 0.03, "all methods": {"on_each_member's_sign": {"agree": 4, "disagree": 0}, "on_each_pair's_order": {"agree": 5, "disagree": 1}}, "RPBE against r²SCAN+rVV10": {"on_each_member's_sign": {"agree": 4, "disagree": 0}, "on_each_pair's_order": {"agree": 5, "disagree": 1}, "mean_difference": -1.26, "mean_absolute_difference_as_percent_of_the_mean_size": 48.1, "mean_absolute_difference_in_changes_between_members_as_percent_of_their_mean_size": 37.4}, "rev-vdW-DF2 against r²SCAN+rVV10": {"on_each_member's_sign": {"agree": 4, "disagree": 0}, "on_each_pair's_order": {"agree": 6, "disagree": 0}, "mean_difference": -0.598, "mean_absolute_difference_as_percent_of_the_mean_size": 22.8, "mean_absolute_difference_in_changes_between_members_as_percent_of_their_mean_size": 15.3}, "HSE06 against r²SCAN+rVV10": {"on_each_member's_sign": {"agree": 4, "disagree": 0}, "on_each_pair's_order": {"agree": 5, "disagree": 0, "too_close_to_tell": 1}, "mean_difference": -0.442, "mean_absolute_difference_as_percent_of_the_mean_size": 16.9, "mean_absolute_difference_in_changes_between_members_as_percent_of_their_mean_size": 16.5}}}, {"quantity": "the mean energy of 1/2 Br₂(g) → Br(surface), with the RPA, in eV", "methods_and_checks": ["r²SCAN+rVV10, as for the other mean energy. The RPA is exact exchange and the random-phase approximation's correlation on PBEsol's orbitals, in the DFT code, as single points without spin on the r²SCAN+rVV10 structures, and rSE adds renormalised single excitations. The slabs have one shifted k-point, or 2×2 where that needed a large correction, and 10 Å or more of vacuum, and the response a cutoff of 200 eV, with the DFT code's own corrections for the mesh and that cutoff. A 2×2 mesh moved three such energies by at most 2%, and six with large corrections by 1 to 22% (about 0.02 eV at most). 400 eV moved three on Si(100) by about 1%. These values haven't been checked against measurements."], "members": [{"member": "1.4 per nm², or 1/3 for each (1×1) cell of the unreconstructed face", "r²SCAN+rVV10": -1.55, "RPA": -1.35, "RPA+rSE": -1.46}, {"member": "2.7 per nm², or 2/3 for each (1×1) cell of the unreconstructed face", "r²SCAN+rVV10": -1.82, "RPA": -1.64, "RPA+rSE": -1.74}, {"member": "4.1 per nm², or 1 for each (1×1) cell of the unreconstructed face", "r²SCAN+rVV10": -1.85, "RPA": -1.65, "RPA+rSE": -1.76}, {"member": "5.4 per nm², or 4/3 for each (1×1) cell of the unreconstructed face", "r²SCAN+rVV10": -1.81, "RPA": -1.63, "RPA+rSE": -1.74}, {"member": "8.2 per nm², or 2 for each (1×1) cell of the unreconstructed face", "r²SCAN+rVV10": -1.62, "RPA": -1.44, "RPA+rSE": -1.55}, {"member": "10.9 per nm², or 8/3 for each (1×1) cell of the unreconstructed face", "r²SCAN+rVV10": -1.51, "RPA": -1.34, "RPA+rSE": -1.44}, {"member": "12.2 per nm², or 3 for each (1×1) cell of the unreconstructed face", "r²SCAN+rVV10": -1.45, "RPA": -1.29, "RPA+rSE": -1.39}, {"member": "16.3 per nm², or 4 for each (1×1) cell of the unreconstructed face", "r²SCAN+rVV10": -1.36, "RPA": -1.19, "RPA+rSE": -1.31}], "agreement": {"margin": 0.03, "all methods": {"on_each_member's_sign": {"agree": 8, "disagree": 0}, "on_each_pair's_order": {"agree": 24, "disagree": 0, "too_close_to_tell": 4}}, "RPA against r²SCAN+rVV10": {"on_each_member's_sign": {"agree": 8, "disagree": 0}, "on_each_pair's_order": {"agree": 24, "disagree": 0, "too_close_to_tell": 4}, "mean_difference": 0.18, "mean_absolute_difference_as_percent_of_the_mean_size": 11.1, "mean_absolute_difference_in_changes_between_members_as_percent_of_their_mean_size": 7.4}, "RPA+rSE against r²SCAN+rVV10": {"on_each_member's_sign": {"agree": 8, "disagree": 0}, "on_each_pair's_order": {"agree": 24, "disagree": 0, "too_close_to_tell": 4}, "mean_difference": 0.0725, "mean_absolute_difference_as_percent_of_the_mean_size": 4.5, "mean_absolute_difference_in_changes_between_members_as_percent_of_their_mean_size": 7.4}}}, {"quantity": "the energy to take off InBr₃(g), in eV", "methods_and_checks": ["r²SCAN+rVV10. Each value is one local removal from the lowest structure that a search found, with ligands from within 5 Å. What stays behind was only relaxed, so a value is an upper bound, and can jump by several eV between members with the atom that was within reach and how well its hole heals. All the methods share those structures, so their agreement doesn't make such a jump a trend in etching. None has been checked against a measurement. RPBE, rev-vdW-DF2 and HSE06 are single points on the r²SCAN+rVV10 structures and lattice, and of those only rev-vdW-DF2 has dispersion. The cell keeps the untreated lattice, so a modified layer can be strained. Energies have no zero-point, thermal or spin–orbit terms, and none is a barrier."], "members": [{"member": "2.7 per nm², or 2/3 for each (1×1) cell of the unreconstructed face", "note": "Bonds cut: 2 In–P and 3 In–Br. It had 2 of its 3 ligands, and took 1 from other atoms. With the rest in its lowest known form it would be 4.15 eV in r²SCAN+rVV10.", "r²SCAN+rVV10": 5.22, "RPBE": 3.08, "rev-vdW-DF2": 4.58, "HSE06": 4.35}, {"member": "4.1 per nm², or 1 for each (1×1) cell of the unreconstructed face", "note": "Bonds cut: 3 In–P and 3 In–Br. It had 1 of its 3 ligands, and took 2 from other atoms. With the rest in its lowest known form it would be 3.62 eV in r²SCAN+rVV10.", "r²SCAN+rVV10": 4.0, "RPBE": 2.2, "rev-vdW-DF2": 3.48, "HSE06": 3.08}, {"member": "5.4 per nm², or 4/3 for each (1×1) cell of the unreconstructed face", "note": "Bonds cut: 3 In–P and 2 In–Br. It had 1 of its 3 ligands, and took 2 from other atoms.", "r²SCAN+rVV10": 3.54, "RPBE": 1.77, "rev-vdW-DF2": 2.97, "HSE06": 2.73}, {"member": "8.2 per nm², or 2 for each (1×1) cell of the unreconstructed face", "note": "Bonds cut: 1 In–P and 1 In–Br. It had 3 of its 3 ligands already. With the rest in its lowest known form it would be 1.21 eV in r²SCAN+rVV10.", "r²SCAN+rVV10": 1.87, "RPBE": 0.71, "rev-vdW-DF2": 1.65, "HSE06": 1.24}, {"member": "10.9 per nm², or 8/3 for each (1×1) cell of the unreconstructed face", "note": "Bonds cut: 4 In–Br. It had 3 of its 3 ligands, but by the net change it left 1 of those behind, and took 1 from other atoms.", "r²SCAN+rVV10": 1.31, "RPBE": 0.01, "rev-vdW-DF2": 1.06, "HSE06": 0.53}, {"member": "12.2 per nm², or 3 for each (1×1) cell of the unreconstructed face", "note": "Bonds cut: 3 In–Br. It had 3 of its 3 ligands already.", "RPBE": -0.78, "rev-vdW-DF2": 0.83, "HSE06": 0.05}, {"member": "16.3 per nm², or 4 for each (1×1) cell of the unreconstructed face", "note": "Bonds cut: 1 In–P, 2 In–Br and 1 P–Br. It had 3 of its 3 ligands, but by the net change it left 1 of those behind, and took 1 from other atoms.", "r²SCAN+rVV10": 1.53, "RPBE": -0.22, "rev-vdW-DF2": 1.31, "HSE06": 0.45}]}, {"quantity": "the energy to take off PBr₃(g), in eV", "methods_and_checks": ["r²SCAN+rVV10. Each value is one local removal from the lowest structure that a search found, with ligands from within 5 Å. What stays behind was only relaxed, so a value is an upper bound, and can jump by several eV between members with the atom that was within reach and how well its hole heals. All the methods share those structures, so their agreement doesn't make such a jump a trend in etching. None has been checked against a measurement. RPBE, rev-vdW-DF2 and HSE06 are single points on the r²SCAN+rVV10 structures and lattice, and of those only rev-vdW-DF2 has dispersion. The cell keeps the untreated lattice, so a modified layer can be strained. Energies have no zero-point, thermal or spin–orbit terms, and none is a barrier."], "members": [{"member": "2.7 per nm², or 2/3 for each (1×1) cell of the unreconstructed face", "note": "Bonds cut: 2 P–P, 1 In–P and 4 In–Br. It had none of its 3 ligands, and took 3 from other atoms.", "r²SCAN+rVV10": 4.75, "RPBE": 3.02, "rev-vdW-DF2": 3.98, "HSE06": 4.03}, {"member": "4.1 per nm², or 1 for each (1×1) cell of the unreconstructed face", "note": "Bonds cut: 3 In–P and 5 In–Br. It had none of its 3 ligands, and took 3 from other atoms.", "r²SCAN+rVV10": 5.17, "RPBE": 2.92, "rev-vdW-DF2": 4.08, "HSE06": 4.28}, {"member": "5.4 per nm², or 4/3 for each (1×1) cell of the unreconstructed face", "note": "Bonds cut: 4 In–P and 3 In–Br. It had none of its 3 ligands, and took 3 from other atoms. With the rest in its lowest known form it would be 4.30 eV in r²SCAN+rVV10.", "r²SCAN+rVV10": 5.02, "RPBE": 2.8, "rev-vdW-DF2": 3.61, "HSE06": 4.3}, {"member": "8.2 per nm², or 2 for each (1×1) cell of the unreconstructed face", "note": "Bonds cut: 2 In–P, 1 P–P and 4 In–Br. It had none of its 3 ligands, and took 3 from other atoms.", "r²SCAN+rVV10": 2.87, "RPBE": 1.4, "rev-vdW-DF2": 1.95, "HSE06": 2.31}, {"member": "10.9 per nm², or 8/3 for each (1×1) cell of the unreconstructed face", "note": "Bonds cut: 2 P–P, 1 In–P and 3 In–Br. It had 1 of its 3 ligands, and took 2 from other atoms. With the rest in its lowest known form it would be 1.81 eV in r²SCAN+rVV10.", "r²SCAN+rVV10": 2.04, "RPBE": 0.23, "rev-vdW-DF2": 1.38, "HSE06": 1.21}, {"member": "12.2 per nm², or 3 for each (1×1) cell of the unreconstructed face", "note": "Bonds cut: 3 P–P, 2 In–Br and 1 P–Br. It had none of its 3 ligands, and took 3 from other atoms.", "RPBE": 0.47, "rev-vdW-DF2": 1.96, "HSE06": 1.38}, {"member": "16.3 per nm², or 4 for each (1×1) cell of the unreconstructed face", "note": "Bonds cut: 1 P–P and 1 P–Br. It had 2 of its 3 ligands, and took 1 from other atoms.", "r²SCAN+rVV10": 1.21, "RPBE": 0.55, "rev-vdW-DF2": 1.1}]}, {"quantity": "the energy to take off InBr₂(g), in eV", "methods_and_checks": ["r²SCAN+rVV10. Each value is one local removal from the lowest structure that a search found, with ligands from within 5 Å. What stays behind was only relaxed, so a value is an upper bound, and can jump by several eV between members with the atom that was within reach and how well its hole heals. All the methods share those structures, so their agreement doesn't make such a jump a trend in etching. None has been checked against a measurement. RPBE, rev-vdW-DF2 and HSE06 are single points on the r²SCAN+rVV10 structures and lattice, and of those only rev-vdW-DF2 has dispersion. The cell keeps the untreated lattice, so a modified layer can be strained. Energies have no zero-point, thermal or spin–orbit terms, and none is a barrier."], "members": [{"member": "8.2 per nm², or 2 for each (1×1) cell of the unreconstructed face", "note": "Bonds cut: 1 In–P and 1 In–Br. It had 2 of its 2 ligands already. For this product no atom was tried with its neighbours' ligands, which could cost less.", "r²SCAN+rVV10": 2.87, "RPBE": 1.5, "rev-vdW-DF2": 2.33, "HSE06": 2.34}, {"member": "10.9 per nm², or 8/3 for each (1×1) cell of the unreconstructed face", "note": "Bonds cut: 5 In–Br. It had 2 of its 2 ligands, but by the net change it left 1 of those behind, and took 1 from other atoms. For this product no atom was tried with its neighbours' ligands, which could cost less.", "r²SCAN+rVV10": 2.79, "RPBE": 1.42, "rev-vdW-DF2": 2.34, "HSE06": 2.22}, {"member": "12.2 per nm², or 3 for each (1×1) cell of the unreconstructed face", "note": "Bonds cut: 2 In–Br. It had 2 of its 2 ligands already. For this product no atom was tried with its neighbours' ligands, which could cost less.", "RPBE": 1.91, "rev-vdW-DF2": 2.73, "HSE06": 2.48}]}]}